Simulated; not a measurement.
{"material": "I4/m Nb₅Se₄(110) on P6₃/mmc NiAs(10-10)", "family": "joints between two conductors", "design": {"substrate": "NiAs", "film": "Nb5Se4", "fit": 1}, "method": "One abrupt interface between two stoichiometric slabs in vacuum, at 0 K, with the film strained to the substrate. Indices are on the axes of each space group's standard setting. Each crystal was relaxed beforehand in r²SCAN+rVV10 in VASP. The learned potential PET-MAD ranked its faces and endings, and with D3 chose the arrangement, and but for magnetic metals and some other magnets set the film's thinning and inner displacements and each slab's far face, which DFT holds as they are. r²SCAN+rVV10 in our DFT code (PAW, 480 eV, dipole correction) relaxed up to 6 Å on each side of the interface, and the same atoms of each slab alone, for up to three pairs of endings. The values are those of the pair with the highest work of separation less the cost of its two cuts, which is the potential's less what the bare slabs gain in DFT.", "check_against_measurements": {"summary": "The works were compared with published values for 30 pairs. The 6 pairs of solid elements, whose values rest on estimated surface energies, were 0.27 J/m² off (root mean square), but the 24 of a metal on a carbide, nitride or boride, mostly measured as liquid drops and then raised by 28% (the median by which the solid metals' calculated surface energies exceed their liquids' measured surface tensions), were 1.3 J/m² too high on average, and their differences hardly beat predicting none (1.15 against 1.26 J/m²). The work functions of 41 faces, nearly all of elements, were 0.31 eV off, and 0.11 eV too low on average. Works between other compounds, and the distance, are unchecked. About a fifth of the library was added after this comparison: most of its magnets, ordered alloys and semimetals, every crystal of over 24 atoms, and those with Pr, Nd or a noble gas.", "properties": {"work of separation": {"bar": "missed, with an error in a change of 1.18 J/m², against a bar of 0.45 and 1.44 for predicting no change", "least_change_taken_as_resolved": "1.45 J/m²"}, "contact potential": {"bar": "missed, with an error in a change of 0.41 eV, against a bar of 0.30 and 0.82 for predicting no change", "least_change_taken_as_resolved": "0.45 eV"}}}, "warnings": ["Nothing tests how far the two crystals would react in time, or whether this interface could be grown. Other faces, endings or oxygen contents can give very different values."], "substrate": {"formula": "NiAs", "space_group": "P6_3/mmc", "lattice_lengths_A": [3.593, 3.593, 4.999], "face": "(10-10)", "cells_in_the_ending": 1, "outer_planes_before_relaxing": "As, Ni₂ at 1.0 Å, As at 2.1 Å", "on_the_relaxed_bare_face": "each element's outermost atom lies at a depth of 0.0 Å for As and 1.1 Å for Ni", "bare_work_function_eV": 5.1}, "film": {"formula": "Nb5Se4", "space_group": "I4/m", "lattice_lengths_A": [9.904, 9.904, 3.444], "face": "(110)", "cells_in_the_ending": 1, "outer_planes_before_relaxing": "NbSe, Se at 0.8 Å, Nb at 1.9 Å, Nb at 2.4 Å", "on_the_relaxed_bare_face": "each element's outermost atom lies at a depth of 0.0 Å for Se and 0.5 Å for Nb", "note": "The lattice lengths are the unstrained crystal's, and the bare levels the strained film's.", "bare_work_function_eV": 3.72}, "fit": "3 cells of Nb₅Se₄(110) on 4 of NiAs(10-10), with [1-1-3] along [2-42-3], in 71.9 Å² and 118 atoms; the film is strained by +2.6% and −3.2% in the plane and +0.5% along its normal", "values": {"work_of_separation_J_per_m2": 0.99, "shortest_distance_across_A": 2.59, "contact_potential_eV": -1.38}, "standard_errors": {}, "definitions": {"work_of_separation_J_per_m2": "The energy to part the interface into two relaxed slabs, with the film still strained.", "shortest_distance_across_A": "The shortest distance between an atom of the substrate and one of the film.", "contact_potential_eV": "The film's work function less the substrate's, on the bare faces that join."}, "search": ["the learned potential PET-MAD, with D3's dispersion, relaxed 32 placings, and has a work of separation of 1.24 J/m² for this one", "NiAs ends, before relaxing and in one cell of its face, in As, Ni₂ at 1.0 Å, As at 2.1 Å", "Nb₅Se₄ ends, before relaxing and in one cell of its face, in NbSe, Se at 0.8 Å, Nb at 1.9 Å, Nb at 2.4 Å"], "other_endings": [], "bonding": "shortest distance across 2.59 Å (Nb–As, the film's atom first); contacts within 1.17 times their covalent radii and 0.7 Å of both atoms' shortest: Nb–As 4.2 per nm² at 2.59–2.82 Å, Se–As 1.4 per nm² at 2.74 Å", "structure": {"cell_A": [[7.187, 4.999, 0.0], [-7.187, 4.999, 0.0], [0.0, 0.0, 38.4]], "symbols": "As Ni Ni As As Ni Ni As As Ni Ni As As Ni Ni As As Ni Ni As As Ni Ni As As Ni Ni As As Ni Ni As As Ni Ni As As Ni Ni As As Ni Ni As As Ni Ni As As Ni Ni As As Ni Ni As As Ni Ni As As Ni Ni As Se Nb Se Nb Nb Nb Se Nb Se Se Nb Se Nb Nb Nb Se Nb Se Se Nb Se Nb Nb Nb Se Nb Se Se Nb Se Nb Nb Nb Se Nb Se Se Nb Se Nb Nb Nb Se Nb Se Se Nb Se Nb Nb Nb Se Nb Se", "substrate_atoms": 64, "positions_from_the_learned_potential_A": [[-3.59, 6.25, 6.68], [-1.8, 5.04, 7.74], [-1.8, 7.46, 7.73], [-0.0, 8.75, 8.53], [-1.8, 6.25, 9.72], [-0.0, 4.99, 10.69], [0.0, 7.51, 10.69], [5.39, 3.75, 11.72], [-3.59, 6.25, 12.76], [-1.79, 5.01, 13.79], [-1.8, 7.5, 13.78], [0.01, 8.74, 14.73], [-1.78, 6.3, 15.89], [-3.55, 5.0, 16.79], [3.59, 2.53, 16.75], [5.37, 3.78, 17.75], [-0.0, 1.25, 6.68], [-5.39, 5.04, 7.74], [1.8, 2.46, 7.73], [3.59, 3.75, 8.53], [-5.39, 6.25, 9.72], [-3.59, 4.99, 10.69], [3.59, 2.51, 10.69], [1.8, 3.75, 11.72], [0.0, 1.25, 12.76], [-5.38, 5.01, 13.77], [1.79, 2.5, 13.77], [3.59, 3.75, 14.74], [-5.38, 6.24, 15.92], [0.01, 9.98, 16.7], [-0.02, 2.52, 16.81], [1.8, 3.76, 17.7], [-0.0, 6.25, 6.68], [1.79, 5.04, 7.74], [1.8, 7.46, 7.73], [-3.6, 3.75, 8.53], [1.8, 6.25, 9.72], [3.59, 4.99, 10.69], [-3.59, 2.51, 10.69], [1.8, 8.75, 11.72], [0.0, 6.25, 12.76], [1.8, 5.01, 13.77], [1.8, 7.5, 13.77], [-3.59, 3.76, 14.78], [1.81, 6.3, 15.92], [-0.01, 5.01, 16.77], [0.03, 7.55, 16.74], [-5.33, 3.8, 17.75], [3.59, 6.25, 6.68], [5.39, 5.04, 7.74], [-1.8, 2.46, 7.73], [-0.0, 3.75, 8.53], [5.39, 6.25, 9.72], [-0.0, 9.99, 10.69], [0.0, 2.51, 10.69], [-1.8, 3.75, 11.72], [3.59, 6.25, 12.76], [5.4, 5.01, 13.8], [-1.8, 2.5, 13.78], [-0.0, 3.75, 14.77], [-1.79, 1.26, 15.89], [3.58, 5.0, 16.72], [-3.56, 2.53, 16.82], [-1.78, 3.78, 17.9], [-2.45, 5.45, 31.72], [-0.41, 0.45, 31.27], [1.6, 2.12, 31.16], [-3.4, 7.12, 29.81], [-1.12, 2.12, 29.27], [-5.91, 5.45, 28.99], [-3.53, 5.45, 27.74], [-1.54, 7.12, 27.1], [0.56, 2.12, 26.97], [-2.62, 7.13, 24.73], [-0.52, 2.12, 24.61], [-5.75, 5.46, 24.0], [-3.39, 5.47, 22.84], [-1.06, 3.8, 22.36], [1.36, 2.1, 21.92], [-3.48, 7.09, 20.71], [-1.52, 5.35, 20.11], [0.5, 0.48, 20.0], [-2.45, 2.12, 31.72], [-0.41, 7.12, 31.27], [1.6, 8.78, 31.16], [-3.4, 3.79, 29.81], [-1.12, 8.79, 29.27], [1.27, 7.12, 28.99], [3.66, 7.12, 27.74], [-1.54, 3.79, 27.1], [0.56, 8.78, 26.97], [-2.62, 3.8, 24.73], [-0.52, 8.79, 24.61], [1.44, 7.13, 24.0], [3.8, 7.12, 22.84], [6.16, 5.5, 22.38], [1.28, 8.79, 21.93], [-3.56, 3.79, 20.76], [-1.52, 2.24, 20.1], [0.5, 7.1, 20.01], [4.74, 3.78, 31.72], [-0.41, 3.78, 31.27], [1.6, 5.45, 31.16], [3.79, 5.45, 29.81], [-1.12, 5.46, 29.27], [1.27, 3.79, 28.99], [3.66, 3.79, 27.74], [5.65, 5.45, 27.1], [0.56, 5.45, 26.97], [4.57, 5.47, 24.73], [-0.52, 5.46, 24.61], [1.44, 3.79, 23.96], [3.84, 3.8, 22.81], [-1.02, 7.09, 22.38], [1.36, 5.47, 21.93], [3.72, 5.5, 20.71], [-1.51, 8.78, 20.31], [0.63, 3.79, 20.11]], "relaxed_positions_A": [[-3.59, 6.25, 6.68], [-1.8, 5.04, 7.74], [-1.8, 7.46, 7.73], [-0.0, 8.75, 8.53], [-1.8, 6.25, 9.72], [-0.0, 4.99, 10.69], [0.0, 7.51, 10.69], [5.39, 3.75, 11.72], [-3.59, 6.25, 12.76], [-1.79, 5.0, 13.76], [-1.79, 7.5, 13.77], [0.01, 8.75, 14.7], [-1.77, 6.25, 15.88], [-3.55, 4.99, 16.79], [3.61, 2.53, 16.69], [5.37, 3.76, 17.75], [-0.0, 1.25, 6.68], [-5.39, 5.04, 7.74], [1.8, 2.46, 7.73], [3.59, 3.75, 8.53], [-5.39, 6.25, 9.72], [-3.59, 4.99, 10.69], [3.59, 2.51, 10.69], [1.8, 3.75, 11.72], [0.0, 1.25, 12.76], [-5.38, 5.01, 13.77], [1.79, 2.5, 13.76], [3.59, 3.75, 14.7], [-5.38, 6.24, 15.93], [0.01, 9.96, 16.69], [0.0, 2.52, 16.79], [1.83, 3.76, 17.7], [-0.0, 6.25, 6.68], [1.79, 5.04, 7.74], [1.8, 7.46, 7.73], [-3.6, 3.75, 8.53], [1.8, 6.25, 9.72], [3.59, 4.99, 10.69], [-3.59, 2.51, 10.69], [1.8, 8.75, 11.72], [0.0, 6.25, 12.76], [1.79, 5.01, 13.76], [1.8, 7.49, 13.77], [-3.58, 3.75, 14.77], [1.81, 6.27, 15.93], [0.01, 4.99, 16.78], [0.02, 7.55, 16.69], [-5.33, 3.77, 17.75], [3.59, 6.25, 6.68], [5.39, 5.04, 7.74], [-1.8, 2.46, 7.73], [-0.0, 3.75, 8.53], [5.39, 6.25, 9.72], [-0.0, 9.99, 10.69], [0.0, 2.51, 10.69], [-1.8, 3.75, 11.72], [3.59, 6.25, 12.76], [5.39, 5.01, 13.78], [-1.8, 2.5, 13.76], [-0.0, 3.75, 14.76], [-1.78, 1.27, 15.89], [3.61, 4.99, 16.69], [-3.56, 2.53, 16.8], [-1.78, 3.76, 17.93], [-2.47, 5.44, 31.82], [-0.43, 0.44, 31.37], [1.58, 2.11, 31.25], [-3.41, 7.11, 29.9], [-1.14, 2.12, 29.37], [-5.93, 5.44, 29.09], [-3.55, 5.44, 27.84], [-1.56, 7.11, 27.2], [0.55, 2.11, 27.06], [-2.64, 7.12, 24.83], [-0.54, 2.12, 24.7], [-5.76, 5.44, 24.01], [-3.36, 5.44, 22.91], [-1.05, 3.79, 22.46], [1.3, 2.09, 21.95], [-3.54, 7.09, 20.78], [-1.56, 5.36, 20.24], [0.43, 0.48, 20.02], [-2.47, 2.11, 31.82], [-0.43, 7.11, 31.37], [1.58, 8.78, 31.25], [-3.41, 3.78, 29.9], [-1.14, 8.78, 29.37], [1.26, 7.11, 29.09], [3.64, 7.11, 27.84], [-1.56, 3.78, 27.2], [0.55, 8.77, 27.06], [-2.64, 3.79, 24.83], [-0.54, 8.78, 24.7], [1.42, 7.13, 24.01], [3.82, 7.14, 22.91], [6.14, 5.47, 22.46], [1.22, 8.78, 21.94], [-3.62, 3.79, 20.82], [-1.56, 2.22, 20.24], [0.44, 7.09, 20.02], [4.72, 3.78, 31.82], [-0.43, 3.78, 31.37], [1.58, 5.44, 31.25], [3.77, 5.44, 29.9], [-1.14, 5.45, 29.37], [1.26, 3.78, 29.09], [3.64, 3.78, 27.84], [5.63, 5.45, 27.2], [0.55, 5.44, 27.06], [4.55, 5.46, 24.83], [-0.54, 5.45, 24.7], [1.43, 3.78, 23.98], [3.85, 3.78, 22.89], [-1.05, 7.09, 22.46], [1.31, 5.48, 21.95], [3.66, 5.48, 20.78], [-1.55, 8.78, 20.33], [0.57, 3.79, 20.14]], "largest_force_eV_per_A": 0.027}, "run_times": ["structure search with the learned potential PET-MAD and D3 (118 atoms): 151 s on 16 vCPUs (AMD EPYC).", "r²SCAN+rVV10 relaxation of a slab in our DFT code, 3 runs (54 to 118 atoms): 65 to 308 s each on 16 vCPUs (AMD EPYC, Intel Xeon).", "r²SCAN+rVV10 single point of a slab in our DFT code, 3 runs (54 to 118 atoms): 43 to 255 s each on 16 vCPUs (AMD EPYC, Intel Xeon)."]}